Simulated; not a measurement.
{"formula": "MgZr2Rh5B2", "space_group": "P4/mbm", "property": "optical response and colour of a metal", "method": {"name": "r²SCAN", "program": "dft", "known_error": "In our tests on 21 metals, its reflectance near 633 nm missed the measured one by 4 percentage points in the median, but by 19 to 28 in copper, TiN and AuAl₂, and in an earlier test by 38 in VN."}, "notes": ["The spectrum is that of independent particles, without local fields or spin–orbit coupling. The free electrons' damping isn't calculated, but taken as 0.1 eV. The transitions between bands are smeared by 0.1 eV, and their lifetimes, which would smooth peaks and dips, are left out.", "A reflectance is a flat surface's at normal incidence, and the colour is that of its mirror reflection in daylight. They and ε are means over polarisations. The film is free-standing and has that mean ε, and the sunlight is AM1.5G. The sphere is far smaller than the wavelength, and a value for a range is a mean over photon energy.", "The lowest plasmon is taken as the first energy at which ε₁ rises through zero with an ε₂ under 2, or under 5 if that zero is sharp. The strongest peak of energy loss can lie far higher. Over 8 eV ε₁ often grazes zero, so the plasmon can be many eV wide, and another zero could have counted. Its energy hasn't been tested against measurement."], "caution": "Some of these results are doubtful; see the notes after them.", "values": {"unscreened_plasma_energy_of_free_electrons_eV": 3.41, "least_unscreened_plasma_energy_over_polarisations_eV": 0.99, "polarisation_of_plasmon_and_onset": "along c", "lowest_plasmon_eV": 13.5, "interband_onset_eV": null, "reflectance_percent": {"450 nm": 46, "550 nm": 50, "633 nm": 55, "650 nm": 56}, "permittivity_at_633_nm": {"ε1": -0.05, "ε2": 22}, "interband_ε2": {"0.5 eV": 41, "0.75 eV": 30, "1 eV": 27, "1.25 eV": 35, "1.5 eV": 32, "2 eV": 20, "3 eV": 16, "5 eV": 12}, "plasmonic_quality_−ε1/ε2_at_633_nm": 0.0, "colour_CIELAB": {"L*": 76, "a*": 2, "b*": 5, "C*": 5}, "sunlight_absorbed_by_an_opaque_piece_percent": 44, "daylight_through_a_10_nm_film_percent": 25, "width_of_hyperbolic_range_eV": 0.1, "absorption_of_a_small_sphere_in_water_um2_per_um3": {"400 to 700 nm": 13, "700 to 1350 nm": 4.2}, "mean_interband_ε2_from_800_to_2500_nm": 32}, "structure": {"cell": {"a": 9.332, "c": 3.15}, "sites": [["Mg", "2a", 0, 0, 0], ["Zr", "4g", 0.176, 0.676, 0], ["Rh", "2c", 0, 0.5, 0.5], ["Rh", "8j", 0.0709, 0.2217, 0.5], ["B", "4g", 0.3768, 0.8768, 0]], "relaxed_in": "r²SCAN", "starting_structure": "a calculated one from the Alexandria database"}, "ground_state": {"method": "r²SCAN", "program": "dft", "energy_above_hull_meV_per_atom": 21, "magnetic_order": "none"}, "notes_on_the_results": {"notes": ["The free electrons' plasma energy is 3.41 eV (1.0 across c and 5.7 along c). The plasmon is given for light polarised along c, where the crystal conducts best. That polarisation's ε₁ first rises through zero at 1.18 eV, but with an ε₂ of 21 that is too damped to count as a plasmon. The lowest zero that is sharp, or has little loss, is the plasmon at 13.50 eV.", "Up to 8 eV, the mean ε₂ of the transitions between bands has a local peak of 38 at 1.4 eV. For light polarised along c, the ε₂ of the transitions between bands is already over 1 at 0.3 eV, the lowest energy that is looked at, so no onset is given. A clear window, in which it stays under 1 just above the plasmon, is looked for only where the plasmon lies under 5 eV.", "At 633 nm, by axis, ε is 1.6 + 21i across c and −3.4 + 23i along c. Depending on the polarisation, it reflects 53% across c and 59% along c, a contrast of 6 points.", "The absorption of a small sphere of it in water has no strong, clear peak between 0.5 and 5 eV, but rises to 42 μm² per μm³ by 5 eV. The sphere's plasmon needs ε₁ near −3.5 and a small ε₂.", "From 0.3 eV, the lowest energy that is looked at, to 0.40 eV the crystal is hyperbolic: ε₁ is negative for one polarisation and positive for another, and in both larger in size than ε₂. The loss matters least at 0.30 eV, where ε is 58 + 47i across c and −302 + 156i along c. Its upper end is set by the positive ε₁, and just beyond it ε is 50 + 51i across c.", "Its free electrons move almost only along one direction. Such a metal often opens a gap by a Peierls distortion, which needs a larger cell or less symmetry than the relaxation allows."]}, "run_times": {"this_property": ["r²SCAN single point with independent-particle optics (20 atoms, 224 k-points, 112-point k-mesh for the optics, 285 bands, k·p interpolation between the k-points): 4.8 min on 4 vCPUs (Intel Xeon)."]}}